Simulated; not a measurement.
{"formula": "V8C7", "space_group": "P4_332", "property": "dilute substitutional solute", "of": {"solute": "O", "on_the_site_of": "C"}, "method": {"name": "r²SCAN supercell, relaxed in a fixed cell and corrected for its strain", "program": "dft", "known_error": "In pure non-magnetic metals, plain r²SCAN missed 22 measured heats of solution by 0.13 eV on average and up to 0.5, 32 changes of volume by 0.6 Å³ and up to 3.8, with transition metals' the worst, and 18 bindings with a vacancy by 0.07 eV and up to 0.2, and all three heats at saturation were 0.3 to 0.7 eV too high; no compound was checked."}, "notes": ["One atom of O took the place of one of C in a supercell of 60 atoms that repeats every 8.3 Å, and the atoms were relaxed in the fixed cell. Each of three unlike sites was calculated.", "An element's sites are numbered in the order in which the structure lists them."], "structure": {"cell": {"a": 8.3}, "sites": [["V", "8c", 0.3783, 0.3783, 0.3783], ["V", "24e", 0.1051, 0.1312, 0.8779], ["C", "4a", 0.125, 0.125, 0.125], ["C", "12d", 0.125, 0.3742, 0.8758], ["C", "12d", 0.125, 0.6293, 0.6207]], "relaxed_in": "r²SCAN", "starting_structure": "a calculated one from the Materials Project"}, "values": {"replaces": "C", "site": ["C", "12d", 0.125, 0.3742, 0.8758], "heat_of_solution_from_its_element_eV": -2.42, "chemical_potential_of_the_replaced_atom_for_that_heat_from_its_element_eV": 0.0, "heat_of_solution_at_saturation_eV": 1.19, "change_of_volume_Å3_per_solute_atom": 0.1}, "ground_state": {"method": "r²SCAN", "program": "dft", "energy_above_hull_meV_per_atom": 3, "magnetic_order": "none"}, "notes_on_the_results": {"notes": ["Its heat of solution on C2 is −2.42 eV, counted from O₂ molecules, so dissolving it gives off heat. That is for the growth of the host that favours the solute most, with a chemical potential, counted from the element at 0 K, of 0.00 eV for C, in equilibrium with elemental C. The heat would be −2.22 eV on C1 and −1.95 eV on C3. At saturation the heat on C2 is 1.19 eV, with chemical potentials, counted from the elements at 0 K, of −3.61 eV for O and 0.00 eV for C, in equilibrium with elemental C, solid V₆C₅ from the Materials Project and solid V₂O₃ from the Materials Project. The higher the heat at saturation, the less dissolves there. The other elements' sites weren't calculated, and may be cheaper.", "With the O on C2, relaxing moves the nearest atoms: 6 V by 0.08 Å outwards on average. The O stays on the site, and as nearest neighbours has 6 V at 2.08 to 2.18 Å. By the cell's stress and the host's bulk modulus, each atom of O would hardly change the crystal's volume, by 0.1 Å³. This state has no moments, and no run started with one on the solute.", "On C1 the O would change the volume by −0.3 Å³, and has 6 V at 2.12 Å. On C3 it would change the volume by +0.4 Å³, and has 6 V at 1.93 to 2.25 Å.", "No site between the atoms was calculated. Each cell was relaxed again after the O had been pushed 0.3 Å off its place, so that no symmetry could hold it. That gained no more than 0.02 eV. A lower form may still have been missed. Zero-point motion and the entropy of vibrations are left out."]}, "run_times": {"this_property": ["Choice of a supercell: 2 s on 16 vCPUs (AMD EPYC).", "r²SCAN single point (60 atoms, 256 k-points): 39 s on 16 vCPUs (AMD EPYC).", "r²SCAN single point, 8 runs (60 atoms): from 28 s to 2.0 min (both of those: 256 k-points) on 16 vCPUs (AMD EPYC), summing to 9.2 min.", "r²SCAN relaxation in a fixed cell, 9 runs (60 atoms, 32 k-points): from 22 s (5 steps) to 70 s (6 steps) on 16 vCPUs (AMD EPYC), summing to 6.6 min.", "Together these used 4.4 vCPU-hours.", "Its runs, timed or not, include those on the perfect crystal, but not any shared ones behind its elements' energies and its competing phases."]}}